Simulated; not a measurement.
{"formula": "CdC4O4·2H2O", "space_group": "P2_1/c", "property": "relaxed structure and formation energy", "method": {"name": "r²SCAN+rVV10", "program": "dft", "known_error": "On molecular and organic crystals with hydrogen in our tests, none with a Hubbard U, it put 14 formation energies 0.1 eV per atom below their measured enthalpies, and made volumes 5% too small, on average. Its competing phases and elements may have used any of our builds. Put on one zero, their energies agreed within 0.13 meV per atom in nine of ten, but about one magnetic run in fifty ended in another state."}, "notes": ["The hull is built from a list of measured and predicted phases of these elements, in the same method. Most of those were relaxed by a learned potential and then loosely by DFT, which in a few left the potential's cell as it was.", "The formation energy leaves out zero-point energy, which matters with so much hydrogen.", "A label such as H1 counts that element's sites, in the structure's order.", "The formation energy is relative to hcp Cd, H₂ molecules, graphite and O₂ molecules.", "The gap in r²SCAN+rVV10 is typically 20 to 30% too narrow, by our tests."], "values": {"formation_energy_eV_per_atom": -0.874, "energy_above_hull_meV_per_atom": 207, "cohesive_energy_eV_per_atom": 4.78, "band_gap_eV": 3.07, "gap_is_direct": false, "least_direct_gap_eV": 3.1, "density_g_per_cm3": 2.95, "volume_Å3_per_atom": 9.77, "magnetic_order": "none", "dimensions_of_bonding": 3, "is_polar": false, "nearest_neighbours_Å": {"H–O": 0.98, "C–O": 1.25, "Cd–O": 2.22}, "neighbours": {"Cd": "6 O at 2.22 to 2.40 Å [CdO₆ octahedron, angles 83 to 96°]", "H1, H2, H3 and H4": "1 O at 0.98 to 1.01 Å, facing 1 O at 1.57 to 1.75 Å (O–H···O 161 to 177°)", "C1, C2, C3 and C4": "1 O at 1.25 to 1.27 Å and 2 C at 1.46 to 1.47 Å", "O1, O3 and O6": "1 C at 1.25 to 1.27 Å and 1 Cd at 2.22 to 2.38 Å (C–O–Cd 113 to 131°)", "O2": "2 H at 0.98 and 0.99 Å (109° apart) and 1 Cd at 2.24 Å", "O4": "2 H at 1.00 and 1.01 Å (107° apart) and 2 Cd at 2.32 and 2.40 Å (Cd–O–Cd 125°)", "O5": "1 C at 1.25 Å"}, "lowest_mixture_of_other_formulas": [{"formula": "H2O", "space_group": "R-3", "share_of_atoms": 0.4, "formation_energy_eV_per_atom": -1.067, "structure_is_from": "the Materials Project"}, {"formula": "CdCO3", "space_group": "R-3c", "share_of_atoms": 0.333, "formation_energy_eV_per_atom": -1.547, "structure_is_from": "the Materials Project"}, {"formula": "C", "share_of_atoms": 0.167}, {"formula": "CO2", "space_group": "Pa-3", "share_of_atoms": 0.1, "formation_energy_eV_per_atom": -1.384, "structure_is_from": "the Materials Project"}], "energy_above_that_mixture_meV_per_atom": 207}, "measured": ["Measured at 291 K: a = 8.263 Å, b = 12.037 Å, c = 6.230 Å and β = 102.88° (Zheng et al., Journal of the American Chemical Society, 2008; COD 4107915). The relaxed volume is 3.0% smaller. In the measured cell, the relaxed fractional coordinates put every atom but H within 0.08 Å of its measured place, and every H within 0.28 Å. A measured place of H is often rough, above all where it was found with X-rays, which hardly see H and put it too near the atom that it is bonded to.", "Measured: volume 10.07 Å³/atom (291 K, diffraction)."], "structure": {"cell": {"a": 8.256, "b": 11.976, "c": 6.132, "beta": 104.84}, "sites": [["Cd", "4e", 0.23, 0.1308, 0.1912], ["H", "4e", 0.0456, 0.5572, 0.7717], ["H", "4e", 0.2378, 0.5953, 0.8245], ["H", "4e", 0.257, 0.14, 0.6638], ["H", "4e", 0.4289, 0.1893, 0.623], ["C", "4e", 0.1591, 0.6561, 0.3364], ["C", "4e", 0.2263, 0.5446, 0.3172], ["C", "4e", 0.3192, 0.704, 0.3225], ["C", "4e", 0.3847, 0.5921, 0.2996], ["O", "4e", 0.0275, 0.6996, 0.3618], ["O", "4e", 0.1619, 0.5316, 0.8247], ["O", "4e", 0.1731, 0.055, 0.8202], ["O", "4e", 0.3027, 0.1958, 0.5744], ["O", "4e", 0.3756, 0.6987, 0.831], ["O", "4e", 0.4822, 0.0515, 0.2256]], "relaxed_in": "r²SCAN+rVV10", "before_relaxation": {"source": "a measured one from the Crystallography Open Database", "space_group": "P2_1/c", "cell": {"a": 8.263, "b": 12.037, "c": 6.23, "beta": 102.88}, "sites": [["Cd", "4e", 0.2268, 0.1306, 0.1826], ["H", "4e", 0.0681, 0.5533, 0.7462], ["H", "4e", 0.2359, 0.5775, 0.8199], ["H", "4e", 0.2584, 0.1454, 0.6291], ["H", "4e", 0.404, 0.1907, 0.5902], ["C", "4e", 0.1599, 0.6556, 0.3342], ["C", "4e", 0.2283, 0.5457, 0.319], ["C", "4e", 0.3207, 0.7045, 0.325], ["C", "4e", 0.387, 0.5935, 0.3032], ["O", "4e", 0.0259, 0.6984, 0.3533], ["O", "4e", 0.1603, 0.53, 0.8221], ["O", "4e", 0.1747, 0.0539, 0.8228], ["O", "4e", 0.2989, 0.1966, 0.5631], ["O", "4e", 0.3772, 0.6991, 0.8352], ["O", "4e", 0.4776, 0.0542, 0.2196]]}}, "notes_on_the_results": {"notes": ["DFT reaches this structure both by itself and after a learned potential has taken the relaxation's first steps. No distortion of lower symmetry was looked for, except any that an order of spins or orbitals brings, so the crystal may be unstable against one.", "Through its 6 O, Cd shares corners with 2 Cd (Cd–O–Cd 125°). That count leaves out C.", "Another structure of this formula, one from the Materials Project in space group R-3, lies 16 meV per atom above the crystal.", "The relaxed crystal is itself among the listed phases, one from the Materials Project, and the Materials Project or the COD lists a sample in its space group.", "No moments survive from a start with parallel spins.", "The band gap is indirect, from a point near k = (0.11, 0, 0.11) to Γ. At their nearest, the two edges' k-points lie 0.16 Å⁻¹ apart. The least direct gap lies at a point near k = (0.05, 0, −0.01). Here k is in the reciprocal axes of the conventional cell."]}, "run_times": {"relaxation_and_ground_state": ["The learned potential PET-MAD, first guess at the structure, which DFT may not use (60 atoms): 21 s on 4 vCPUs (Intel Xeon).", "r²SCAN+rVV10 single point, 3 runs (60 atoms): from 15 s (20 k-points, spin-polarised) to 16 s (90 k-points) on 16 vCPUs (AMD EPYC), summing to 46 s.", "r²SCAN+rVV10 relaxation, 2 runs (60 atoms): 18 s (12 k-points, 8 steps) and 22 s (20 k-points, 9 steps) on 16 vCPUs (AMD EPYC).", "r²SCAN+rVV10 single point with band energies, 3 runs (60 atoms, 20 k-points): from 10 s (bands at 20 k-points) to 29 s (bands at 75 k-points) on 16 vCPUs (AMD EPYC), summing to 50 s.", "Together these used 38 vCPU-minutes."]}}